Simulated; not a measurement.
{"material": "C2/m CuAl(10-1) on I4₁md NbP(101)", "family": "joints between two conductors", "design": {"substrate": "NbP", "film": "CuAl", "fit": 1}, "method": "One abrupt interface between two stoichiometric slabs in vacuum, at 0 K, with the film strained to the substrate. Indices are on the axes of each space group's standard setting. Each crystal was relaxed beforehand in r²SCAN+rVV10 in VASP. The learned potential PET-MAD ranked its faces and endings, and with D3 chose the arrangement, and but for magnetic metals and some other magnets set the film's thinning and inner displacements and each slab's far face, which DFT holds as they are. r²SCAN+rVV10 in our DFT code (PAW, 480 eV, dipole correction) relaxed up to 6 Å on each side of the interface, and the same atoms of each slab alone, for up to three pairs of endings. The values are those of the pair with the highest work of separation less the cost of its two cuts, which is the potential's less what the bare slabs gain in DFT.", "check_against_measurements": {"summary": "The works were compared with published values for 30 pairs. The 6 pairs of solid elements, whose values rest on estimated surface energies, were 0.27 J/m² off (root mean square), but the 24 of a metal on a carbide, nitride or boride, mostly measured as liquid drops and then raised by 28% (the median by which the solid metals' calculated surface energies exceed their liquids' measured surface tensions), were 1.3 J/m² too high on average, and their differences hardly beat predicting none (1.15 against 1.26 J/m²). The work functions of 41 faces, nearly all of elements, were 0.31 eV off, and 0.11 eV too low on average. Works between other compounds, and the distance, are unchecked. About a fifth of the library was added after this comparison: most of its magnets, ordered alloys and semimetals, every crystal of over 24 atoms, and those with Pr, Nd or a noble gas.", "properties": {"work of separation": {"bar": "missed, with an error in a change of 1.18 J/m², against a bar of 0.45 and 1.44 for predicting no change", "least_change_taken_as_resolved": "1.45 J/m²"}, "contact potential": {"bar": "missed, with an error in a change of 0.41 eV, against a bar of 0.30 and 0.82 for predicting no change", "least_change_taken_as_resolved": "0.45 eV"}}}, "warnings": ["Nothing tests how far the two crystals would react in time, or whether this interface could be grown. Other faces, endings or oxygen contents can give very different values."], "caution": "Some of these results are doubtful; see the notes after them.", "substrate": {"formula": "NbP", "space_group": "I4_1md", "lattice_lengths_A": [3.334, 3.334, 11.399], "face": "(101)", "cells_in_the_ending": 1, "outer_planes_before_relaxing": "P, Nb at 0.5 Å, Nb at 1.3 Å, P at 2.4 Å", "on_the_relaxed_bare_face": "each element's outermost atom lies at a depth of 0.0 Å for P and 0.5 Å for Nb", "bare_work_function_eV": 4.49}, "film": {"formula": "CuAl", "space_group": "C2/m", "lattice_lengths_A": [11.932, 4.062, 6.834], "face": "(10-1)", "cells_in_the_ending": 1, "outer_planes_before_relaxing": "CuAl, Al at 0.5 Å, Cu₃Al at 1.3 Å, Al at 2.1 Å", "on_the_relaxed_bare_face": "each element's outermost atom lies at a depth of 0.0 Å for Al and 0.3 Å for Cu", "note": "The lattice lengths are the unstrained crystal's, and the bare levels the strained film's.", "bare_work_function_eV": 4.49}, "fit": "3 cells of CuAl(10-1) on 6 of NbP(101), with [101] along [010], in 118.8 Å² and 216 atoms; the film is strained by +2.1% and −2.5% in the plane and +0.1% along its normal", "values": {"work_of_separation_J_per_m2": 2.57, "shortest_distance_across_A": 2.23, "contact_potential_eV": -0.0}, "standard_errors": {"work_of_separation_J_per_m2": 0.01, "contact_potential_eV": 0.04, "shortest_distance_across_A": 0.04}, "definitions": {"work_of_separation_J_per_m2": "The energy to part the interface into two relaxed slabs, with the film still strained.", "shortest_distance_across_A": "The shortest distance between an atom of the substrate and one of the film.", "contact_potential_eV": "The film's work function less the substrate's, on the bare faces that join.", "standard_errors": "Rough allowances for tied endings, a field in a slab, charge in r²SCAN's bands or a semimetal's gap on the k-mesh. They aren't statistical, and leave out the method's own error."}, "search": ["the learned potential PET-MAD, with D3's dispersion, relaxed 96 placings of 6 pairs of endings, and has a work of separation of 3.05 J/m² for this one", "NbP ends, before relaxing and in one cell of its face, in P, Nb at 0.5 Å, Nb at 1.3 Å, P at 2.4 Å", "CuAl ends, before relaxing and in one cell of its face, in CuAl, Al at 0.5 Å, Cu₃Al at 1.3 Å, Al at 2.1 Å"], "other_endings": ["in the same DFT with CuAl ending in Al, CuAl at 0.9 Å, Al at 1.3 Å, Cu₃Al at 2.1 Å, which ranks 0.07 J/m² behind: contact potential −0.09 eV and work of separation 2.54 J/m², with a bare work function of 4.41 eV for CuAl and Cu–P nearest across (its joined cell's furthest atom, of Al, moved 1.46 Å; less sure, for a rearranged joined cell and a rearranged bare slab)", "in the same DFT with CuAl ending in Cu, Al at 0.3 Å, Cu₃Al at 1.1 Å, Al at 1.9 Å, which ranks 0.19 J/m² behind: contact potential −0.15 eV and work of separation 2.42 J/m², with a bare work function of 4.35 eV for CuAl and Cu–P nearest across (its joined cell's furthest atom, of Cu, moved 1.25 Å; less sure, for a rearranged joined cell)", "another pair of endings ties with the first, in this ranking or in the potential's alone, so its values could have come first"], "bonding": "shortest distance across 2.23 Å (Cu–P, the film's atom first); contacts within 1.17 times their covalent radii and 0.7 Å of both atoms' shortest: Cu–P 5.9 per nm² at 2.23–2.59 Å, Al–P 5.1 per nm² at 2.31–2.53 Å, Al–Nb 11.8 per nm² at 2.60–3.24 Å, Cu–Nb 10.1 per nm² at 2.68–3.30 Å", "structure": {"cell_A": [[-10.003, 0.0, 0.0], [0.0, -11.876, 0.0], [0.0, 0.0, 40.32]], "symbols": "P Nb Nb P P Nb Nb P P Nb Nb P P Nb Nb P P Nb Nb P P Nb Nb P P Nb Nb P P Nb Nb P P Nb Nb P P Nb Nb P P Nb Nb P P Nb Nb P P Nb Nb P P Nb Nb P P Nb Nb P P Nb Nb P P Nb Nb P P Nb Nb P P Nb Nb P P Nb Nb P P Nb Nb P P Nb Nb P P Nb Nb P P Nb Nb P Al Cu Al Cu Cu Al Cu Al Cu Al Al Cu Al Cu Cu Al Cu Al Cu Al Al Cu Al Cu Cu Al Cu Al Cu Al Al Cu Al Cu Cu Al Cu Al Cu Al Al Cu Al Cu Cu Al Cu Al Cu Al Al Cu Al Cu Cu Al Cu Al Cu Al Al Cu Al Cu Cu Al Cu Al Cu Al Al Cu Al Cu Cu Al Cu Al Cu Al Al Cu Al Cu Cu Al Cu Al Cu Al Al Cu Al Cu Cu Al Cu Al Cu Al Al Cu Al Cu Cu Al Cu Al Cu Al Al Cu Al Cu Cu Al Cu Al Cu Al", "substrate_atoms": 96, "positions_from_the_learned_potential_A": [[-6.68, -4.17, 7.31], [-8.33, -0.31, 8.51], [-8.34, -3.64, 9.16], [-6.67, -1.77, 9.66], [-6.67, -4.96, 10.54], [-8.33, -1.34, 11.57], [-8.33, -4.53, 12.39], [-6.67, -2.7, 12.91], [-6.67, -5.91, 13.71], [-8.34, -2.29, 14.76], [-8.35, -5.48, 15.57], [-6.65, -3.66, 16.07], [-8.35, -0.94, 16.88], [-8.31, -3.22, 17.91], [-6.66, -0.62, 18.68], [-6.63, -4.67, 19.12], [-3.35, -4.17, 7.31], [-5.0, -0.31, 8.51], [-5.0, -3.64, 9.16], [-3.33, -1.77, 9.66], [-3.34, -4.96, 10.54], [-5.0, -1.34, 11.57], [-5.0, -4.53, 12.39], [-3.33, -2.7, 12.91], [-3.33, -5.91, 13.71], [-4.99, -2.28, 14.77], [-4.97, -5.48, 15.58], [-3.32, -3.64, 16.1], [-4.99, -0.93, 16.89], [-4.97, -3.22, 17.94], [-3.4, -0.57, 18.77], [-3.32, -4.69, 19.21], [-5.01, -10.11, 7.31], [-6.67, -6.24, 8.51], [-6.67, -9.58, 9.16], [-5.0, -7.71, 9.66], [-5.0, -10.9, 10.54], [-6.67, -7.28, 11.57], [-6.67, -10.47, 12.39], [-5.0, -8.64, 12.91], [-5.0, -11.85, 13.71], [-6.66, -8.23, 14.76], [-6.66, -11.42, 15.59], [-5.0, -9.57, 16.14], [-6.65, -6.86, 16.82], [-6.65, -9.08, 17.99], [-5.02, -6.45, 18.63], [-5.04, -10.62, 19.13], [-0.01, -4.17, 7.31], [-1.66, -0.31, 8.51], [-1.67, -3.64, 9.16], [-10.0, -1.77, 9.66], [-0.0, -4.96, 10.54], [-1.67, -1.34, 11.57], [-1.67, -4.53, 12.39], [-10.0, -2.7, 12.91], [-10.0, -5.91, 13.71], [-1.67, -2.27, 14.78], [-1.67, -5.47, 15.57], [-0.01, -3.64, 16.1], [-1.7, -0.92, 16.92], [-1.67, -3.19, 17.95], [-0.0, -0.56, 18.69], [-0.01, -4.68, 19.14], [-1.68, -10.11, 7.31], [-3.33, -6.24, 8.51], [-3.33, -9.58, 9.16], [-1.67, -7.71, 9.66], [-1.67, -10.9, 10.54], [-3.33, -7.28, 11.57], [-3.33, -10.47, 12.39], [-1.67, -8.64, 12.91], [-1.67, -11.85, 13.71], [-3.33, -8.21, 14.79], [-3.34, -11.41, 15.59], [-1.69, -9.58, 16.13], [-3.27, -6.85, 16.93], [-3.32, -9.1, 18.05], [-1.66, -6.51, 18.89], [-1.7, -10.67, 19.11], [-8.35, -10.11, 7.31], [-10.0, -6.24, 8.51], [-0.0, -9.58, 9.16], [-8.33, -7.71, 9.66], [-8.34, -10.9, 10.54], [-10.0, -7.28, 11.57], [-10.0, -10.47, 12.39], [-8.34, -8.64, 12.91], [-8.34, -11.85, 13.71], [-0.01, -8.22, 14.77], [-0.01, -11.41, 15.59], [-8.33, -9.57, 16.11], [-0.08, -6.86, 16.9], [-0.03, -9.13, 17.98], [-8.31, -6.36, 18.54], [-8.3, -10.65, 18.92], [-1.14, -8.91, 33.01], [-3.74, -8.91, 32.76], [-6.34, -8.91, 32.23], [-5.04, -6.93, 31.85], [-7.62, -6.93, 31.66], [-2.63, -6.93, 31.93], [-0.24, -6.93, 31.69], [-8.95, -4.95, 31.08], [-1.59, -4.95, 30.58], [-4.12, -4.95, 30.34], [-6.1, -6.93, 29.67], [-8.8, -6.93, 29.46], [-1.46, -6.93, 29.13], [-0.08, -4.95, 28.48], [-2.67, -4.95, 28.31], [-7.68, -4.95, 28.42], [-5.29, -4.95, 28.18], [-3.93, -6.93, 27.58], [-6.6, -6.94, 27.25], [-9.22, -6.92, 27.02], [-1.16, -4.97, 26.3], [-3.78, -8.91, 26.07], [-6.45, -8.91, 25.75], [-5.1, -6.92, 25.09], [-7.67, -6.9, 24.96], [-2.73, -6.86, 24.94], [-0.31, -6.92, 24.81], [-8.93, -4.93, 24.14], [-1.59, -4.95, 23.78], [-4.22, -4.91, 23.55], [-6.13, -6.77, 22.87], [-8.77, -6.84, 22.69], [-1.5, -6.99, 22.29], [-0.19, -4.98, 21.52], [-2.74, -5.02, 21.47], [-7.76, -5.01, 21.32], [-5.25, -4.98, 21.29], [-3.72, -7.4, 20.79], [-6.83, -7.31, 20.54], [-9.47, -7.7, 20.44], [-1.14, -0.99, 33.01], [-3.74, -0.99, 32.76], [-6.34, -0.99, 32.23], [-5.04, -10.89, 31.85], [-7.62, -10.89, 31.66], [-2.63, -10.89, 31.93], [-0.24, -10.89, 31.69], [-8.95, -8.91, 31.08], [-1.59, -8.91, 30.58], [-4.12, -8.91, 30.34], [-6.1, -10.89, 29.67], [-8.8, -10.89, 29.46], [-1.46, -10.89, 29.13], [-0.08, -8.9, 28.48], [-2.67, -8.91, 28.31], [-7.68, -8.91, 28.42], [-5.29, -8.91, 28.18], [-3.93, -10.89, 27.58], [-6.6, -10.89, 27.25], [-9.22, -10.88, 27.02], [-1.16, -8.93, 26.3], [-3.78, -0.99, 26.07], [-6.45, -0.99, 25.75], [-5.09, -10.89, 25.16], [-7.67, -10.93, 25.03], [-2.73, -10.91, 25.03], [-0.32, -10.91, 24.86], [-8.94, -8.92, 24.61], [-1.81, -8.86, 24.02], [-4.25, -8.91, 23.62], [-6.14, -11.02, 23.0], [-8.71, -10.97, 22.83], [-1.57, -10.82, 22.61], [-0.05, -8.93, 22.44], [-1.67, -8.86, 20.52], [-7.66, -8.92, 22.17], [-5.36, -8.94, 21.57], [-3.58, -10.54, 21.02], [-6.8, -10.63, 20.67], [-9.78, -10.57, 20.7], [-1.14, -4.95, 33.01], [-3.74, -4.95, 32.76], [-6.34, -4.95, 32.23], [-5.04, -2.97, 31.85], [-7.62, -2.97, 31.66], [-2.63, -2.97, 31.93], [-0.24, -2.97, 31.69], [-8.95, -0.99, 31.08], [-1.59, -0.99, 30.58], [-4.12, -0.99, 30.34], [-6.1, -2.98, 29.67], [-8.8, -2.97, 29.46], [-1.46, -2.97, 29.13], [-0.08, -0.99, 28.48], [-2.67, -0.99, 28.31], [-7.68, -0.99, 28.42], [-5.29, -0.99, 28.18], [-3.93, -2.97, 27.58], [-6.6, -2.98, 27.25], [-9.22, -2.96, 27.02], [-1.16, -1.01, 26.3], [-3.78, -4.95, 26.07], [-6.45, -4.95, 25.75], [-5.1, -2.98, 25.04], [-7.69, -2.99, 24.94], [-2.7, -3.0, 24.96], [-0.3, -2.99, 24.82], [-8.93, -1.04, 24.21], [-1.65, -1.02, 23.9], [-4.26, -1.03, 23.61], [-6.19, -2.98, 22.83], [-8.75, -2.98, 22.58], [-1.52, -2.96, 22.34], [-0.16, -0.89, 21.82], [-2.72, -0.88, 21.63], [-7.78, -0.92, 21.33], [-5.27, -0.85, 21.33], [-3.83, -2.73, 20.56], [-6.57, -2.84, 20.42], [-9.58, -2.67, 20.29]], "relaxed_positions_A": [[-6.68, -4.17, 7.31], [-8.33, -0.31, 8.51], [-8.34, -3.64, 9.16], [-6.67, -1.77, 9.66], [-6.67, -4.96, 10.54], [-8.33, -1.34, 11.57], [-8.33, -4.53, 12.39], [-6.67, -2.7, 12.91], [-6.67, -5.91, 13.71], [-8.33, -2.27, 14.78], [-8.34, -5.48, 15.56], [-6.65, -3.66, 16.08], [-8.34, -0.93, 16.91], [-8.29, -3.21, 17.94], [-6.66, -0.58, 18.71], [-6.64, -4.64, 19.19], [-3.35, -4.17, 7.31], [-5.0, -0.31, 8.51], [-5.0, -3.64, 9.16], [-3.33, -1.77, 9.66], [-3.34, -4.96, 10.54], [-5.0, -1.34, 11.57], [-5.0, -4.53, 12.39], [-3.33, -2.7, 12.91], [-3.33, -5.91, 13.71], [-4.99, -2.27, 14.78], [-4.97, -5.47, 15.57], [-3.32, -3.64, 16.12], [-4.99, -0.92, 16.92], [-4.98, -3.21, 17.96], [-3.41, -0.54, 18.8], [-3.3, -4.63, 19.23], [-5.01, -10.11, 7.31], [-6.67, -6.24, 8.51], [-6.67, -9.58, 9.16], [-5.0, -7.71, 9.66], [-5.0, -10.9, 10.54], [-6.67, -7.28, 11.57], [-6.67, -10.47, 12.39], [-5.0, -8.64, 12.91], [-5.0, -11.85, 13.71], [-6.66, -8.22, 14.76], [-6.66, -11.41, 15.58], [-5.0, -9.57, 16.14], [-6.64, -6.86, 16.85], [-6.66, -9.08, 18.0], [-5.02, -6.39, 18.66], [-5.03, -10.59, 19.15], [-0.01, -4.17, 7.31], [-1.66, -0.31, 8.51], [-1.67, -3.64, 9.16], [-10.0, -1.77, 9.66], [-0.0, -4.96, 10.54], [-1.67, -1.34, 11.57], [-1.67, -4.53, 12.39], [-10.0, -2.7, 12.91], [-10.0, -5.91, 13.71], [-1.66, -2.26, 14.79], [-1.67, -5.47, 15.57], [-0.0, -3.64, 16.11], [-1.7, -0.9, 16.95], [-1.65, -3.2, 17.96], [-0.0, -0.53, 18.73], [0.01, -4.67, 19.2], [-1.68, -10.11, 7.31], [-3.33, -6.24, 8.51], [-3.33, -9.58, 9.16], [-1.67, -7.71, 9.66], [-1.67, -10.9, 10.54], [-3.33, -7.28, 11.57], [-3.33, -10.47, 12.39], [-1.67, -8.64, 12.91], [-1.67, -11.85, 13.71], [-3.33, -8.2, 14.78], [-3.34, -11.4, 15.59], [-1.68, -9.57, 16.12], [-3.29, -6.84, 16.94], [-3.31, -9.11, 18.02], [-1.67, -6.47, 18.85], [-1.7, -10.65, 19.12], [-8.35, -10.11, 7.31], [-10.0, -6.24, 8.51], [0.0, -9.58, 9.16], [-8.33, -7.71, 9.66], [-8.34, -10.9, 10.54], [-10.0, -7.28, 11.57], [-10.0, -10.47, 12.39], [-8.34, -8.64, 12.91], [-8.34, -11.85, 13.71], [-0.01, -8.2, 14.78], [-0.0, -11.41, 15.59], [-8.33, -9.57, 16.12], [-0.05, -6.85, 16.92], [-0.01, -9.12, 17.97], [-8.28, -6.35, 18.58], [-8.3, -10.63, 19.02], [-1.17, -8.9, 33.18], [-3.77, -8.9, 32.92], [-6.37, -8.9, 32.4], [-5.07, -6.92, 32.01], [-7.65, -6.92, 31.82], [-2.65, -6.92, 32.1], [-0.26, -6.92, 31.85], [-8.98, -4.94, 31.24], [-1.62, -4.94, 30.75], [-4.15, -4.95, 30.51], [-6.12, -6.93, 29.83], [-8.83, -6.92, 29.63], [-1.48, -6.92, 29.3], [-0.1, -4.94, 28.64], [-2.7, -4.94, 28.48], [-7.71, -4.94, 28.58], [-5.32, -4.95, 28.34], [-3.96, -6.92, 27.74], [-6.63, -6.93, 27.42], [-9.25, -6.91, 27.19], [-1.19, -4.96, 26.46], [-3.81, -8.9, 26.24], [-6.48, -8.91, 25.91], [-5.14, -6.9, 25.2], [-7.71, -6.89, 25.09], [-2.76, -6.86, 25.03], [-0.33, -6.9, 24.98], [-8.95, -4.92, 24.26], [-1.58, -4.94, 23.86], [-4.24, -4.9, 23.65], [-6.17, -6.78, 22.98], [-8.86, -6.83, 22.8], [-1.58, -6.99, 22.36], [-0.25, -4.94, 21.58], [-2.83, -5.01, 21.51], [-7.82, -5.03, 21.39], [-5.35, -4.93, 21.42], [-3.75, -7.46, 20.78], [-6.77, -7.32, 20.57], [-9.47, -7.64, 20.49], [-1.17, -0.98, 33.18], [-3.77, -0.99, 32.92], [-6.37, -0.98, 32.4], [-5.07, -10.88, 32.01], [-7.65, -10.88, 31.82], [-2.65, -10.88, 32.1], [-0.26, -10.88, 31.85], [-8.98, -8.9, 31.24], [-1.62, -8.9, 30.75], [-4.15, -8.91, 30.51], [-6.12, -10.89, 29.83], [-8.83, -10.88, 29.63], [-1.48, -10.88, 29.3], [-0.1, -8.9, 28.64], [-2.7, -8.9, 28.48], [-7.71, -8.9, 28.58], [-5.32, -8.91, 28.34], [-3.96, -10.88, 27.74], [-6.63, -10.89, 27.42], [-9.25, -10.87, 27.19], [-1.19, -8.92, 26.46], [-3.81, -0.98, 26.24], [-6.48, -0.99, 25.91], [-5.13, -10.89, 25.3], [-7.71, -10.92, 25.17], [-2.75, -10.91, 25.13], [-0.33, -10.92, 25.03], [-8.97, -8.91, 24.64], [-1.77, -8.86, 24.16], [-4.23, -8.9, 23.76], [-6.15, -10.98, 23.11], [-8.77, -10.94, 22.95], [-1.62, -10.81, 22.71], [-0.11, -8.91, 22.45], [-1.65, -8.8, 20.44], [-7.71, -8.91, 22.18], [-5.38, -8.93, 21.75], [-3.58, -10.44, 21.04], [-6.74, -10.62, 20.73], [-9.82, -10.56, 20.77], [-1.17, -4.94, 33.18], [-3.77, -4.94, 32.92], [-6.37, -4.94, 32.4], [-5.07, -2.96, 32.01], [-7.65, -2.96, 31.82], [-2.65, -2.96, 32.1], [-0.26, -2.96, 31.85], [-8.98, -0.98, 31.24], [-1.62, -0.99, 30.75], [-4.15, -0.99, 30.51], [-6.12, -2.97, 29.83], [-8.83, -2.96, 29.63], [-1.48, -2.96, 29.3], [-0.1, -0.98, 28.64], [-2.7, -0.99, 28.48], [-7.71, -0.99, 28.58], [-5.32, -0.99, 28.34], [-3.96, -2.96, 27.74], [-6.63, -2.97, 27.42], [-9.25, -2.95, 27.19], [-1.19, -1.0, 26.46], [-3.81, -4.94, 26.24], [-6.48, -4.95, 25.91], [-5.13, -2.98, 25.15], [-7.7, -2.98, 25.06], [-2.72, -2.99, 25.07], [-0.31, -2.99, 24.97], [-8.95, -1.04, 24.3], [-1.64, -1.02, 23.99], [-4.28, -1.02, 23.73], [-6.22, -2.96, 22.91], [-8.79, -2.98, 22.69], [-1.6, -2.94, 22.42], [-0.21, -0.88, 21.88], [-2.77, -0.84, 21.67], [-7.84, -0.87, 21.4], [-5.34, -0.87, 21.46], [-3.9, -2.75, 20.65], [-6.65, -2.8, 20.44], [-9.58, -2.66, 20.36]], "largest_force_eV_per_A": 0.041}, "notes_on_the_results": {"warnings": ["The joined cell has rearranged, moving an atom of Cu in CuAl by 1.6 Å, and another search could end elsewhere."]}, "run_times": ["structure search with the learned potential PET-MAD and D3 (216 atoms): 842 s on 16 vCPUs (AMD EPYC).", "r²SCAN+rVV10 relaxation of a slab in our DFT code, 7 runs (96 to 216 atoms): 113 to 750 s each on 16 vCPUs (AMD EPYC, Intel Xeon).", "r²SCAN+rVV10 single point of a slab in our DFT code, 3 runs (216 atoms): 339 to 497 s each on 60 vCPUs (Intel Xeon).", "r²SCAN+rVV10 single point of a slab in our DFT code, 4 runs (96 to 120 atoms): 45 to 229 s each on 16 vCPUs (AMD EPYC, Intel Xeon)."]}